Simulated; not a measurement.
{"formula": "Ti8CoAu3", "space_group": "P4/mmm", "property": "magnetocrystalline anisotropy and orbital moments", "method": {"name": "r²SCAN with spin–orbit coupling, in the projected form, by second variation, summed by tetrahedra", "program": "dft", "known_error": "On 20 ferromagnetic metals in our tests, given their measured structures and orders, it had the measured easy direction for 16 and the anisotropy constant within a factor of two for 10, but another order can reverse its sign. r²SCAN has no unique form for spins that can tilt. On 60 random magnets with small cells, in the DFT code but with smearing, older PAW data and coarser k-meshes, the spin–orbit part in its multicollinear form, which we trust less, differed from the projected form's by a median of 21%, and had the other sign for 6. In the projected form, second variation came within 10% of self-consistent runs for 56 of the 58 of those that had both."}, "notes": ["With so heavy an element, second variation can be a third off a self-consistent result.", "The anisotropy is for 0 K, and includes the dipolar energy. We haven't tested the orbital moments against measurements.", "An element's sites are numbered as they come in the structure.", "The remaining notes are on the crystal's structure and ground state.", "r²SCAN puts the magnetic metals Cr, Fe and Co too low in energy beside many of their compounds, so one that has been made can seem unstable, most of all where that element is among its competing phases.", "r²SCAN can give a metal moments that are too large, or that the real one lacks, and can choose the wrong order."], "caution": "The crystal's structure or ground state is in some doubt; see the notes after the results.", "structure": {"cell": {"a": 3.001, "c": 21.764}, "sites": [["Ti", "2g", 0, 0, 0.1535], ["Ti", "2g", 0, 0, 0.3279], ["Ti", "2h", 0.5, 0.5, 0.0687], ["Ti", "2h", 0.5, 0.5, 0.413], ["Co", "1a", 0, 0, 0], ["Au", "1b", 0, 0, 0.5], ["Au", "2h", 0.5, 0.5, 0.2413]], "relaxed_in": "r²SCAN", "starting_structure": "a guess, made by putting other elements into a structure that a learned potential had relaxed, and scaling its cell"}, "values": {"anisotropy_constant_MJ_per_m3": -0.18, "anisotropy_energy_meV_per_magnetic_atom": -0.22, "easy_plane_at_right_angles_to": "c", "direction_is_clear_of_the_k_point_error": true, "orbital_moments_μB": {"spins along c": {"Ti3": -0.006, "Co": 0.04}, "spins along a": {"Ti3": -0.008, "Co": 0.04}}}, "ground_state": {"method": "r²SCAN", "program": "dft", "energy_above_hull_meV_per_atom": 62, "magnetic_order": "antiferromagnetic", "kind_of_order_is_decided_in_this_method": false}, "notes_on_the_results": {"notes": ["In the calculated order, spins are parallel out to 21.64 Å, and opposed in all of the Co–Co pairs at 21.76 Å and in none at 21.85 Å. The real crystal's pattern can be another.", "Spin–orbit coupling is added to the collinear state by second variation. In r²SCAN the spin moments within atomic spheres are Ti1 ±0.07, Ti3 ±0.16, Co ±1.26 μB.", "The spins lie in the plane at right angles to c. Along c they cost 0.219 meV per magnetic atom more, so K = −0.179 MJ/m³, to within about 0.018 from the k-points and how they are summed.", "In meV per magnetic atom, the energy along a less that along c is made of −0.210 from spin–orbit coupling in second variation with smearing, −0.001 from removing the smearing and −0.009 from the dipolar fields between the atoms (without a sample's shape). Half the change in each element's spin–orbit energy is Ti +0.016, Co −0.025, Au −0.183. That splits what two elements cause together equally between them, and would add up to the first part if second order were exact.", "Orbital moments are means over a site's atoms, projected on orthogonalised (Löwdin) atomic orbitals, in second variation, and positive where parallel to the atom's spin.", "The dipolar part is summed over the spin density of the run without spin–orbit coupling. It leaves out each atom's field on itself, taking an atom to be all the points that lie nearest to it. With touching spheres as the atoms, it would be −0.008 meV per magnetic atom, in place of −0.009.", "In its projected form, r²SCAN sees the spin density only along the direction that is being tested, so a tilt of the spins away from that direction has no exchange field.", "The finest k-mesh has 1,152 points. The directions' energies are summed on it by tetrahedra, which have no smearing but converge more slowly with the k-mesh. The density, the spin and orbital moments and the elements' shares have a Gaussian smearing of 0.1 eV. The PAW data and the cutoff, of 561 eV, are the defaults of the DFT code.", "The remaining notes are on the crystal's structure and ground state.", "The magnetic order is undecided, since the lowest states are too close to rank with confidence."]}, "run_times": {"this_property": ["r²SCAN single point (24 atoms, 144 k-points, spin-polarised): 75 s on 8 vCPUs (Intel Xeon).", "NumPy and SciPy, dipolar sum over the spin density: 15 s on 8 vCPUs (Intel Xeon).", "r²SCAN single point with force-theorem magnetic anisotropy, continued from the converged state, 2 runs (24 atoms, 144 k-points, spin-polarised): 3.9 min and 13 min (1,152-point k-mesh for the non-self-consistent bands) on 8 vCPUs (Intel Xeon).", "Together these used 2.5 vCPU-hours."]}}